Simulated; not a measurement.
{"material": "amorphous B₀.₈Sc₀.₂O₁.₅ on 4H-SiC", "family": "amorphous insulators on GaN and silicon carbide", "design": {"channel": "4H-SiC", "host": "B", "guest": "Sc", "share": 0.2, "nitrogen": 0}, "what": "one periodic stack of amorphous B₀.₈Sc₀.₂O₁.₅ and 4H-SiC(0001), with two interfaces", "formula": "Sc9B37C120H24O81Si120", "method": "Quenched from the melt with the learned potential PET-MAD, and partly relaxed in r²SCAN with the channel's inner planes held. The barriers use this stack's line-up, HSE06 edges for the channel, and dielectric-dependent PBE0 edges for the vibrating glass. The channel is two mirrored halves, whose backs are capped with hydrogen and face each other across a gap.", "check_against_measurements": {"summary": "Barriers for holes were compared with 18 photoemission values from three groups, mostly of simple oxides on GaN. A change of insulator within one group's values was 0.63 eV off, against 1.03 eV for predicting no change, but among the metal oxides alone it was hardly better than predicting no change. Barriers for electrons failed the same check (1.6 eV off, no better than no change), and oxynitrides, the interface's own dipole and the other properties are unchecked.", "properties": {"barrier for holes": {"bar": "missed, with an error in a change of 0.63 eV, where 0.5 was allowed and predicting no change gives 1.03", "least_change_taken_as_resolved": "0.65 eV"}}, "failed": {"barrier for electrons": "an error in a change of 1.63 eV, against a bar of 0.50 and 1.60 for predicting no change"}}, "known_limit": "Against 12 measured cases on GaN and SiC, ten of this method's conduction edges were within about 0.8 eV, as often high as low. MgO's was about 3 eV too low, and that of an oxide of Al and Ti 1.5 eV too high. So a change in the barrier for electrons between insulators was no better than predicting none.", "caveats": ["By our own rule, a cell is partly crystallised if its cations' strongest Bragg peak is over half a perfect crystal's. Glassy ones have 0.15 to 0.4 of it, and some lie between.", "The hybrid's gaps of these glasses can miss those of real films by about 2 eV either way. Silica's is 9.9 eV against a measured 8.9 (Afanas'ev and Stesmans, 2000), and MgO's barriers on GaN are 2.3 eV for holes and 0.1 for electrons, against a measured 1.2 and 2.8 (Supardan and colleagues, 2019)."], "quench_ps": 13.8, "partly_crystallised": false, "strongest_bragg_peak_of_the_cations": 0.141, "barriers_ev": {"electrons": 3.635, "holes": 2.012}, "r2scan_gap_at_one_k_point_ev": 1.115, "largest_force_left_ev_angstrom": 0.5, "structure_from_learned_potential": {"lattice_angstrom": [[9.228, 5.328, 0.0], [-9.228, 5.328, 0.0], [0.0, 0.0, 47.829]], "sites_fractional": [["Si", 0.9954, 0.4984, 0.5712], ["Si", 0.165, 0.8355, 0.5715], ["Si", 0.0025, 0.0062, 0.5751], ["Si", 0.172, 0.3449, 0.5748], ["Si", 0.3302, 0.6633, 0.573], ["Si", 0.3365, 0.1707, 0.5724], ["Si", 0.5019, 0.5042, 0.5719], ["Si", 0.6694, 0.838, 0.573], ["Si", 0.4877, 0.9928, 0.5741], ["Si", 0.658, 0.3319, 0.5737], ["Si", 0.8336, 0.6683, 0.5761], ["Si", 0.835, 0.1754, 0.5736], ["C", 0.1638, 0.6665, 0.5596], ["C", 0.3311, 0.0019, 0.5587], ["C", 0.1685, 0.1729, 0.5616], ["C", 0.3353, 0.5026, 0.559], ["C", 0.4981, 0.8328, 0.5606], ["C", 0.4993, 0.3368, 0.5588], ["C", 0.6698, 0.6713, 0.5603], ["C", 0.8358, 0.0073, 0.561], ["C", 0.6607, 0.1639, 0.5618], ["C", 0.8276, 0.4991, 0.5605], ["C", 0.9978, 0.8363, 0.561], ["C", 0.0016, 0.3352, 0.5593], ["Si", 0.1662, 0.6663, 0.5202], ["Si", 0.3332, 0.0005, 0.5199], ["Si", 0.1668, 0.168, 0.5212], ["Si", 0.3334, 0.5001, 0.5201], ["Si", 0.4996, 0.8331, 0.5207], ["Si", 0.5, 0.334, 0.5199], ["Si", 0.6676, 0.6675, 0.5207], ["Si", 0.8342, 0.0017, 0.5209], ["Si", 0.6652, 0.1658, 0.5211], ["Si", 0.8316, 0.4999, 0.5208], ["Si", 0.999, 0.8338, 0.521], ["Si", 0.0006, 0.3332, 0.5202], ["C", 0.1667, 0.5, 0.5073], ["C", 0.3333, 0.8333, 0.5073], ["C", 0.1667, 1.0, 0.5073], ["C", 0.3333, 0.3333, 0.5073], ["C", 0.5, 0.6667, 0.5073], ["C", 0.5, 0.1667, 0.5073], ["C", 0.6667, 0.5, 0.5073], ["C", 0.8333, 0.8333, 0.5073], ["C", 0.6667, 1.0, 0.5073], ["C", 0.8333, 0.3333, 0.5073], ["C", 0.0, 0.6667, 0.5073], ["C", 0.0, 0.1667, 0.5073], ["Si", 0.1667, 0.5, 0.4677], ["Si", 0.3333, 0.8333, 0.4677], ["Si", 0.1667, 1.0, 0.4677], ["Si", 0.3333, 0.3333, 0.4677], ["Si", 0.5, 0.6667, 0.4677], ["Si", 0.5, 0.1667, 0.4677], ["Si", 0.6667, 0.5, 0.4677], ["Si", 0.8333, 0.8333, 0.4677], ["Si", 0.6667, 1.0, 0.4677], ["Si", 0.8333, 0.3333, 0.4677], ["Si", 0.0, 0.6667, 0.4677], ["Si", 0.0, 0.1667, 0.4677], ["C", 0.1667, 0.6667, 0.4545], ["C", 0.3333, 0.0, 0.4545], ["C", 0.1667, 0.1667, 0.4545], ["C", 0.3333, 0.5, 0.4545], ["C", 0.5, 0.8333, 0.4545], ["C", 0.5, 0.3333, 0.4545], ["C", 0.6667, 0.6667, 0.4545], ["C", 0.8333, 0.0, 0.4545], ["C", 0.6667, 0.1667, 0.4545], ["C", 0.8333, 0.5, 0.4545], ["C", 0.0, 0.8333, 0.4545], ["C", 0.0, 0.3333, 0.4545], ["Si", 0.1667, 0.6667, 0.415], ["Si", 0.3333, 0.0, 0.415], ["Si", 0.1667, 0.1667, 0.415], ["Si", 0.3333, 0.5, 0.415], ["Si", 0.5, 0.8333, 0.415], ["Si", 0.5, 0.3333, 0.415], ["Si", 0.6667, 0.6667, 0.415], ["Si", 0.8333, 0.0, 0.415], ["Si", 0.6667, 0.1667, 0.415], ["Si", 0.8333, 0.5, 0.415], ["Si", 0.0, 0.8333, 0.415], ["Si", 0.0, 0.3333, 0.415], ["C", 1.0, 0.5, 0.402], ["C", 0.1667, 0.8333, 0.402], ["C", 0.0, 0.0, 0.402], ["C", 0.1667, 0.3333, 0.402], ["C", 0.3333, 0.6667, 0.402], ["C", 0.3333, 0.1667, 0.402], ["C", 0.5, 0.5, 0.402], ["C", 0.6667, 0.8333, 0.402], ["C", 0.5, 1.0, 0.402], ["C", 0.6667, 0.3333, 0.402], ["C", 0.8333, 0.6667, 0.402], ["C", 0.8333, 0.1667, 0.402], ["Si", 1.0, 0.5, 0.3624], ["Si", 0.1667, 0.8333, 0.3624], ["Si", 0.0, 0.0, 0.3624], ["Si", 0.1667, 0.3333, 0.3624], ["Si", 0.3333, 0.6667, 0.3624], ["Si", 0.3333, 0.1667, 0.3624], ["Si", 0.5, 0.5, 0.3624], ["Si", 0.6667, 0.8333, 0.3624], ["Si", 0.5, 1.0, 0.3624], ["Si", 0.6667, 0.3333, 0.3624], ["Si", 0.8333, 0.6667, 0.3624], ["Si", 0.8333, 0.1667, 0.3624], ["C", 0.1667, 0.6667, 0.3492], ["C", 0.3333, 0.0, 0.3492], ["C", 0.1667, 0.1667, 0.3492], ["C", 0.3333, 0.5, 0.3492], ["C", 0.5, 0.8333, 0.3492], ["C", 0.5, 0.3333, 0.3492], ["C", 0.6667, 0.6667, 0.3492], ["C", 0.8333, 0.0, 0.3492], ["C", 0.6667, 0.1667, 0.3492], ["C", 0.8333, 0.5, 0.3492], ["C", 0.0, 0.8333, 0.3492], ["C", 0.0, 0.3333, 0.3492], ["H", 0.1667, 0.6667, 0.3268], ["H", 0.3333, 0.0, 0.3268], ["H", 0.1667, 0.1667, 0.3268], ["H", 0.3333, 0.5, 0.3268], ["H", 0.5, 0.8333, 0.3268], ["H", 0.5, 0.3333, 0.3268], ["H", 0.6667, 0.6667, 0.3268], ["H", 0.8333, 0.0, 0.3268], ["H", 0.6667, 0.1667, 0.3268], ["H", 0.8333, 0.5, 0.3268], ["H", 0.0, 0.8333, 0.3268], ["H", 0.0, 0.3333, 0.3268], ["Si", 0.0007, 0.5008, 0.0023], ["Si", 0.1633, 0.8345, 0.0003], ["Si", 0.9975, 0.0025, 0.0017], ["Si", 0.1674, 0.3327, 0.0007], ["Si", 0.3218, 0.6644, 0.9994], ["Si", 0.3335, 0.1692, 0.0016], ["Si", 0.5041, 0.5045, 0.0011], ["Si", 0.6613, 0.8336, 0.0001], ["Si", 0.4982, 0.0027, 0.9986], ["Si", 0.6685, 0.3336, 0.0006], ["Si", 0.8289, 0.6685, 0.0013], ["Si", 0.837, 0.1658, 0.0013], ["C", 0.1635, 0.6687, 0.0145], ["C", 0.3325, 0.0012, 0.013], ["C", 0.1658, 0.167, 0.014], ["C", 0.334, 0.5021, 0.0121], ["C", 0.4934, 0.8321, 0.0116], ["C", 0.5023, 0.3359, 0.0134], ["C", 0.6652, 0.6707, 0.0143], ["C", 0.8288, 0.9973, 0.0142], ["C", 0.6681, 0.1668, 0.0125], ["C", 0.8327, 0.5015, 0.0132], ["C", 0.9969, 0.8346, 0.0129], ["C", 0.0012, 0.3334, 0.0138], ["Si", 0.1666, 0.6675, 0.0533], ["Si", 0.3334, 0.9999, 0.0525], ["Si", 0.1665, 0.1667, 0.0532], ["Si", 0.3336, 0.5007, 0.0524], ["Si", 0.4984, 0.833, 0.0521], ["Si", 0.5007, 0.3338, 0.0529], ["Si", 0.6664, 0.6679, 0.0533], ["Si", 0.8321, 0.999, 0.0532], ["Si", 0.6667, 0.1664, 0.0525], ["Si", 0.8331, 0.5002, 0.0529], ["Si", 0.9994, 0.8335, 0.0528], ["Si", 0.0003, 0.3331, 0.0531], ["C", 0.1667, 0.5, 0.0657], ["C", 0.3333, 0.8333, 0.0657], ["C", 0.1667, 1.0, 0.0657], ["C", 0.3333, 0.3333, 0.0657], ["C", 0.5, 0.6667, 0.0657], ["C", 0.5, 0.1667, 0.0657], ["C", 0.6667, 0.5, 0.0657], ["C", 0.8333, 0.8333, 0.0657], ["C", 0.6667, 1.0, 0.0657], ["C", 0.8333, 0.3333, 0.0657], ["C", 0.0, 0.6667, 0.0657], ["C", 0.0, 0.1667, 0.0657], ["Si", 0.1667, 0.5, 0.1053], ["Si", 0.3333, 0.8333, 0.1053], ["Si", 0.1667, 1.0, 0.1053], ["Si", 0.3333, 0.3333, 0.1053], ["Si", 0.5, 0.6667, 0.1053], ["Si", 0.5, 0.1667, 0.1053], ["Si", 0.6667, 0.5, 0.1053], ["Si", 0.8333, 0.8333, 0.1053], ["Si", 0.6667, 1.0, 0.1053], ["Si", 0.8333, 0.3333, 0.1053], ["Si", 0.0, 0.6667, 0.1053], ["Si", 0.0, 0.1667, 0.1053], ["C", 0.1667, 0.6667, 0.1185], ["C", 0.3333, 0.0, 0.1185], ["C", 0.1667, 0.1667, 0.1185], ["C", 0.3333, 0.5, 0.1185], ["C", 0.5, 0.8333, 0.1185], ["C", 0.5, 0.3333, 0.1185], ["C", 0.6667, 0.6667, 0.1185], ["C", 0.8333, 0.0, 0.1185], ["C", 0.6667, 0.1667, 0.1185], ["C", 0.8333, 0.5, 0.1185], ["C", 0.0, 0.8333, 0.1185], ["C", 0.0, 0.3333, 0.1185], ["Si", 0.1667, 0.6667, 0.1579], ["Si", 0.3333, 0.0, 0.1579], ["Si", 0.1667, 0.1667, 0.1579], ["Si", 0.3333, 0.5, 0.1579], ["Si", 0.5, 0.8333, 0.1579], ["Si", 0.5, 0.3333, 0.1579], ["Si", 0.6667, 0.6667, 0.1579], ["Si", 0.8333, 0.0, 0.1579], ["Si", 0.6667, 0.1667, 0.1579], ["Si", 0.8333, 0.5, 0.1579], ["Si", 0.0, 0.8333, 0.1579], ["Si", 0.0, 0.3333, 0.1579], ["C", 1.0, 0.5, 0.171], ["C", 0.1667, 0.8333, 0.171], ["C", 0.0, 0.0, 0.171], ["C", 0.1667, 0.3333, 0.171], ["C", 0.3333, 0.6667, 0.171], ["C", 0.3333, 0.1667, 0.171], ["C", 0.5, 0.5, 0.171], ["C", 0.6667, 0.8333, 0.171], ["C", 0.5, 1.0, 0.171], ["C", 0.6667, 0.3333, 0.171], ["C", 0.8333, 0.6667, 0.171], ["C", 0.8333, 0.1667, 0.171], ["Si", 1.0, 0.5, 0.2106], ["Si", 0.1667, 0.8333, 0.2106], ["Si", 0.0, 0.0, 0.2106], ["Si", 0.1667, 0.3333, 0.2106], ["Si", 0.3333, 0.6667, 0.2106], ["Si", 0.3333, 0.1667, 0.2106], ["Si", 0.5, 0.5, 0.2106], ["Si", 0.6667, 0.8333, 0.2106], ["Si", 0.5, 1.0, 0.2106], ["Si", 0.6667, 0.3333, 0.2106], ["Si", 0.8333, 0.6667, 0.2106], ["Si", 0.8333, 0.1667, 0.2106], ["C", 0.1667, 0.6667, 0.2238], ["C", 0.3333, 0.0, 0.2238], ["C", 0.1667, 0.1667, 0.2238], ["C", 0.3333, 0.5, 0.2238], ["C", 0.5, 0.8333, 0.2238], ["C", 0.5, 0.3333, 0.2238], ["C", 0.6667, 0.6667, 0.2238], ["C", 0.8333, 0.0, 0.2238], ["C", 0.6667, 0.1667, 0.2238], ["C", 0.8333, 0.5, 0.2238], ["C", 0.0, 0.8333, 0.2238], ["C", 0.0, 0.3333, 0.2238], ["H", 0.1667, 0.6667, 0.2461], ["H", 0.3333, 0.0, 0.2461], ["H", 0.1667, 0.1667, 0.2461], ["H", 0.3333, 0.5, 0.2461], ["H", 0.5, 0.8333, 0.2461], ["H", 0.5, 0.3333, 0.2461], ["H", 0.6667, 0.6667, 0.2461], ["H", 0.8333, 0.0, 0.2461], ["H", 0.6667, 0.1667, 0.2461], ["H", 0.8333, 0.5, 0.2461], ["H", 0.0, 0.8333, 0.2461], ["H", 0.0, 0.3333, 0.2461], ["B", 0.263, 0.5771, 0.7285], ["O", 0.1757, 0.8225, 0.6897], ["O", 0.3467, 0.9446, 0.7393], ["O", 0.7739, 0.1135, 0.7153], ["O", 0.0148, 0.5019, 0.9681], ["O", 0.007, 0.6802, 0.7808], ["Sc", 0.4956, 0.257, 0.8415], ["B", 0.0429, 0.5217, 0.6487], ["O", 0.6992, 0.3764, 0.8708], ["B", 0.0565, 0.5732, 0.8404], ["B", 0.9906, 0.0539, 0.6357], ["O", 0.1355, 0.5676, 0.7374], ["O", 0.4176, 0.9435, 0.7863], ["Sc", 0.7663, 0.2984, 0.6852], ["O", 0.5772, 0.8871, 0.9212], ["O", 0.892, 0.9722, 0.7105], ["O", 0.5935, 0.0219, 0.7511], ["B", 0.2197, 0.4733, 0.8517], ["B", 0.5839, 0.9826, 0.6656], ["O", 0.8574, 0.1504, 0.9674], ["B", 0.8496, 0.4666, 0.8715], ["O", 0.3774, 0.5309, 0.6426], ["B", 0.2929, 0.1587, 0.9412], ["B", 0.0059, 0.6012, 0.9083], ["B", 0.8746, 0.0769, 0.7243], ["Sc", 0.1726, 0.843, 0.9265], ["O", 0.3115, 0.0601, 0.9266], ["Sc", 0.8102, 0.6364, 0.6509], ["O", 0.6952, 0.4383, 0.6709], ["O", 0.9144, 0.5344, 0.8479], ["O", 0.0131, 0.018, 0.6088], ["B", 0.4489, 0.968, 0.7582], ["O", 0.9302, 0.4406, 0.7072], ["O", 0.3398, 0.1879, 0.968], ["O", 0.1199, 0.6185, 0.9265], ["B", 0.5064, 0.5572, 0.6313], ["O", 0.3177, 0.6471, 0.6066], ["B", 0.8968, 0.0576, 0.9553], ["O", 0.4439, 0.9602, 0.6079], ["O", 0.2553, 0.4571, 0.8259], ["O", 0.6542, 0.775, 0.7005], ["O", 0.8453, 0.9874, 0.6445], ["O", 0.6839, 0.8468, 0.6066], ["O", 0.5022, 0.0141, 0.9649], ["O", 0.5096, 0.5011, 0.6058], ["O", 0.0344, 0.6442, 0.656], ["O", 0.8744, 0.7871, 0.6829], ["B", 0.1025, 0.2586, 0.7408], ["B", 0.3663, 0.4352, 0.8158], ["B", 0.334, 0.9804, 0.8019], ["O", 0.1848, 0.3197, 0.7645], ["Sc", 0.4793, 0.6997, 0.6781], ["O", 0.4719, 0.2667, 0.6486], ["B", 0.1057, 0.7505, 0.8008], ["O", 0.4586, 0.3891, 0.6876], ["B", 0.0129, 0.5501, 0.7243], ["O", 0.9135, 0.3803, 0.6481], ["O", 0.2361, 0.4508, 0.9246], ["O", 0.3467, 0.5644, 0.7498], ["O", 0.7989, 0.6537, 0.9671], ["O", 0.1505, 0.2975, 0.7146], ["O", 0.119, 0.5148, 0.8572], ["O", 0.9734, 0.4725, 0.6051], ["O", 0.6511, 0.831, 0.9653], ["B", 0.4387, 0.7857, 0.9108], ["O", 0.5959, 0.1791, 0.7145], ["O", 0.1516, 0.8301, 0.9668], ["B", 0.794, 0.8404, 0.6961], ["O", 0.4013, 0.4639, 0.7887], ["O", 0.8395, 0.6653, 0.6097], ["O", 0.8448, 0.209, 0.6083], ["O", 0.1803, 0.8387, 0.6055], ["B", 0.3093, 0.4505, 0.7666], ["O", 0.413, 0.6563, 0.9024], ["B", 0.3064, 0.8787, 0.6195], ["O", 0.6711, 0.4884, 0.9311], ["B", 0.6752, 0.3687, 0.939], ["O", 0.1845, 0.3808, 0.6083], ["O", 0.0019, 0.7228, 0.9039], ["O", 0.364, 0.1781, 0.6062], ["Sc", 0.4969, 0.0472, 0.925], ["O", 0.2365, 0.2321, 0.9282], ["O", 0.9688, 0.6502, 0.7317], ["B", 0.4915, 0.2556, 0.6208], ["O", 0.4007, 0.1019, 0.8181], ["O", 0.8213, 0.9872, 0.9316], ["O", 0.6273, 0.3157, 0.6081], ["O", 0.1294, 0.6701, 0.821], ["O", 0.677, 0.3328, 0.9661], ["O", 0.1691, 0.5291, 0.6461], ["B", 0.6501, 0.1021, 0.7275], ["O", 0.9625, 0.1479, 0.7461], ["B", 0.904, 0.3438, 0.6197], ["B", 0.621, 0.2694, 0.8901], ["Sc", 0.2402, 0.2523, 0.6834], ["O", 0.5005, 0.1546, 0.882], ["O", 0.169, 0.3286, 0.9668], ["O", 0.029, 0.8734, 0.7511], ["Sc", 0.3824, 0.0139, 0.7012], ["O", 0.2749, 0.444, 0.8756], ["O", 0.5352, 0.5182, 0.9667], ["O", 0.4366, 0.3923, 0.8339], ["B", 0.1677, 0.7721, 0.664], ["O", 0.5951, 0.8812, 0.6482], ["O", 0.2368, 0.085, 0.7022], ["O", 0.2774, 0.647, 0.9654], ["O", 0.3543, 0.8478, 0.9095], ["O", 0.094, 0.1355, 0.6536], ["O", 0.1874, 0.8964, 0.8042], ["B", 0.2574, 0.5176, 0.6246], ["O", 0.2889, 0.8464, 0.6473], ["O", 0.6612, 0.2692, 0.9186], ["O", 0.6201, 0.6308, 0.6485], ["O", 0.4901, 0.9093, 0.687], ["O", 0.9877, 0.0174, 0.9674], ["O", 0.9142, 0.4707, 0.8967], ["B", 0.3033, 0.5141, 0.9], ["B", 0.0038, 0.7396, 0.755], ["B", 0.1397, 0.5848, 0.9535], ["O", 0.6557, 0.1239, 0.6611], ["B", 0.2152, 0.3367, 0.94], ["O", 0.3161, 0.6129, 0.7027], ["B", 0.7145, 0.9105, 0.6322], ["B", 0.6818, 0.8952, 0.9394], ["Sc", 0.0554, 0.8987, 0.7105], ["B", 0.6684, 0.5613, 0.9551], ["B", 0.5442, 0.3724, 0.6698]]}, "structure_after_r2scan": {"lattice_angstrom": [[9.228, 5.328, 0.0], [-9.228, 5.328, 0.0], [0.0, 0.0, 47.829]], "sites_fractional": [["Si", 0.9961, 0.4948, 0.571], ["Si", 0.1668, 0.8328, 0.572], ["Si", 0.0042, 0.0034, 0.5747], ["Si", 0.1738, 0.3402, 0.5739], ["Si", 0.3309, 0.6591, 0.5731], ["Si", 0.3373, 0.1676, 0.5718], ["Si", 0.5034, 0.5012, 0.5706], ["Si", 0.6712, 0.8347, 0.5732], ["Si", 0.4891, 0.9895, 0.574], ["Si", 0.6591, 0.329, 0.5731], ["Si", 0.8357, 0.6652, 0.5753], ["Si", 0.8353, 0.1708, 0.5727], ["C", 0.1648, 0.664, 0.5599], ["C", 0.332, 0.9988, 0.5588], ["C", 0.1694, 0.1694, 0.5611], ["C", 0.3365, 0.5001, 0.5585], ["C", 0.4996, 0.8298, 0.5609], ["C", 0.5002, 0.3336, 0.5582], ["C", 0.6716, 0.6693, 0.56], ["C", 0.8366, 0.0037, 0.5608], ["C", 0.6614, 0.1612, 0.5615], ["C", 0.829, 0.4963, 0.5602], ["C", 0.9999, 0.8341, 0.561], ["C", 0.0028, 0.3323, 0.559], ["Si", 0.1662, 0.666, 0.5204], ["Si", 0.3332, 0.9999, 0.5201], ["Si", 0.1671, 0.1674, 0.521], ["Si", 0.3336, 0.4999, 0.5199], ["Si", 0.4998, 0.8325, 0.5209], ["Si", 0.5001, 0.3333, 0.5197], ["Si", 0.6681, 0.6675, 0.5206], ["Si", 0.8343, 0.001, 0.5209], ["Si", 0.665, 0.1651, 0.521], ["Si", 0.8317, 0.4993, 0.5207], ["Si", 0.9996, 0.8335, 0.5211], ["Si", 0.0009, 0.3328, 0.5201], ["C", 0.1667, 0.5, 0.5073], ["C", 0.3333, 0.8333, 0.5073], ["C", 0.1667, 1.0, 0.5073], ["C", 0.3333, 0.3333, 0.5073], ["C", 0.5, 0.6667, 0.5073], ["C", 0.5, 0.1667, 0.5073], ["C", 0.6667, 0.5, 0.5073], ["C", 0.8333, 0.8333, 0.5073], ["C", 0.6667, 1.0, 0.5073], ["C", 0.8333, 0.3333, 0.5073], ["C", 0.0, 0.6667, 0.5073], ["C", 0.0, 0.1667, 0.5073], ["Si", 0.1667, 0.5, 0.4677], ["Si", 0.3333, 0.8333, 0.4677], ["Si", 0.1667, 1.0, 0.4677], ["Si", 0.3333, 0.3333, 0.4677], ["Si", 0.5, 0.6667, 0.4677], ["Si", 0.5, 0.1667, 0.4677], ["Si", 0.6667, 0.5, 0.4677], ["Si", 0.8333, 0.8333, 0.4677], ["Si", 0.6667, 1.0, 0.4677], ["Si", 0.8333, 0.3333, 0.4677], ["Si", 0.0, 0.6667, 0.4677], ["Si", 0.0, 0.1667, 0.4677], ["C", 0.1667, 0.6667, 0.4545], ["C", 0.3333, 0.0, 0.4545], ["C", 0.1667, 0.1667, 0.4545], ["C", 0.3333, 0.5, 0.4545], ["C", 0.5, 0.8333, 0.4545], ["C", 0.5, 0.3333, 0.4545], ["C", 0.6667, 0.6667, 0.4545], ["C", 0.8333, 0.0, 0.4545], ["C", 0.6667, 0.1667, 0.4545], ["C", 0.8333, 0.5, 0.4545], ["C", 0.0, 0.8333, 0.4545], ["C", 0.0, 0.3333, 0.4545], ["Si", 0.1667, 0.6667, 0.415], ["Si", 0.3333, 0.0, 0.415], ["Si", 0.1667, 0.1667, 0.415], ["Si", 0.3333, 0.5, 0.415], ["Si", 0.5, 0.8333, 0.415], ["Si", 0.5, 0.3333, 0.415], ["Si", 0.6667, 0.6667, 0.415], ["Si", 0.8333, 0.0, 0.415], ["Si", 0.6667, 0.1667, 0.415], ["Si", 0.8333, 0.5, 0.415], ["Si", 0.0, 0.8333, 0.415], ["Si", 0.0, 0.3333, 0.415], ["C", 1.0, 0.5, 0.402], ["C", 0.1667, 0.8333, 0.402], ["C", 0.0, 0.0, 0.402], ["C", 0.1667, 0.3333, 0.402], ["C", 0.3333, 0.6667, 0.402], ["C", 0.3333, 0.1667, 0.402], ["C", 0.5, 0.5, 0.402], ["C", 0.6667, 0.8333, 0.402], ["C", 0.5, 1.0, 0.402], ["C", 0.6667, 0.3333, 0.402], ["C", 0.8333, 0.6667, 0.402], ["C", 0.8333, 0.1667, 0.402], ["Si", 1.0, 0.5, 0.3624], ["Si", 0.1667, 0.8333, 0.3624], ["Si", 0.0, 0.0, 0.3624], ["Si", 0.1667, 0.3333, 0.3624], ["Si", 0.3333, 0.6667, 0.3624], ["Si", 0.3333, 0.1667, 0.3624], ["Si", 0.5, 0.5, 0.3624], ["Si", 0.6667, 0.8333, 0.3624], ["Si", 0.5, 1.0, 0.3624], ["Si", 0.6667, 0.3333, 0.3624], ["Si", 0.8333, 0.6667, 0.3624], ["Si", 0.8333, 0.1667, 0.3624], ["C", 0.1667, 0.6667, 0.3492], ["C", 0.3333, 0.0, 0.3492], ["C", 0.1667, 0.1667, 0.3492], ["C", 0.3333, 0.5, 0.3492], ["C", 0.5, 0.8333, 0.3492], ["C", 0.5, 0.3333, 0.3492], ["C", 0.6667, 0.6667, 0.3492], ["C", 0.8333, 0.0, 0.3492], ["C", 0.6667, 0.1667, 0.3492], ["C", 0.8333, 0.5, 0.3492], ["C", 0.0, 0.8333, 0.3492], ["C", 0.0, 0.3333, 0.3492], ["H", 0.1667, 0.6667, 0.3268], ["H", 0.3333, 0.0, 0.3268], ["H", 0.1667, 0.1667, 0.3268], ["H", 0.3333, 0.5, 0.3268], ["H", 0.5, 0.8333, 0.3268], ["H", 0.5, 0.3333, 0.3268], ["H", 0.6667, 0.6667, 0.3268], ["H", 0.8333, 0.0, 0.3268], ["H", 0.6667, 0.1667, 0.3268], ["H", 0.8333, 0.5, 0.3268], ["H", 0.0, 0.8333, 0.3268], ["H", 0.0, 0.3333, 0.3268], ["Si", 0.0024, 0.5008, 0.0017], ["Si", 0.1646, 0.8335, 0.9993], ["Si", 0.9985, 0.0021, 0.001], ["Si", 0.169, 0.333, 0.9998], ["Si", 0.3249, 0.6644, 0.9996], ["Si", 0.3347, 0.1678, 0.0007], ["Si", 0.5053, 0.5033, 0.0005], ["Si", 0.6626, 0.8325, 0.9999], ["Si", 0.4997, 0.0016, 0.9982], ["Si", 0.6694, 0.3325, 0.9999], ["Si", 0.83, 0.6674, 0.0006], ["Si", 0.8377, 0.1657, 0.0009], ["C", 0.165, 0.6686, 0.0143], ["C", 0.3332, 0.0003, 0.0125], ["C", 0.1674, 0.167, 0.0133], ["C", 0.3354, 0.5012, 0.0119], ["C", 0.4956, 0.832, 0.0116], ["C", 0.5028, 0.3344, 0.0129], ["C", 0.6664, 0.6697, 0.0139], ["C", 0.8301, 0.9972, 0.0139], ["C", 0.6691, 0.1665, 0.0122], ["C", 0.8338, 0.5008, 0.0127], ["C", 0.9981, 0.8341, 0.0123], ["C", 0.0025, 0.3334, 0.0133], ["Si", 0.1667, 0.6676, 0.053], ["Si", 0.3333, 0.9996, 0.0522], ["Si", 0.1667, 0.1667, 0.0528], ["Si", 0.3338, 0.5003, 0.0523], ["Si", 0.4987, 0.8329, 0.0521], ["Si", 0.5007, 0.3334, 0.0526], ["Si", 0.6666, 0.6676, 0.053], ["Si", 0.8322, 0.9989, 0.053], ["Si", 0.6669, 0.1664, 0.0523], ["Si", 0.8333, 0.5, 0.0527], ["Si", 0.9995, 0.8333, 0.0525], ["Si", 0.0006, 0.3331, 0.0528], ["C", 0.1667, 0.5, 0.0657], ["C", 0.3333, 0.8333, 0.0657], ["C", 0.1667, 1.0, 0.0657], ["C", 0.3333, 0.3333, 0.0657], ["C", 0.5, 0.6667, 0.0657], ["C", 0.5, 0.1667, 0.0657], ["C", 0.6667, 0.5, 0.0657], ["C", 0.8333, 0.8333, 0.0657], ["C", 0.6667, 1.0, 0.0657], ["C", 0.8333, 0.3333, 0.0657], ["C", 0.0, 0.6667, 0.0657], ["C", 0.0, 0.1667, 0.0657], ["Si", 0.1667, 0.5, 0.1053], ["Si", 0.3333, 0.8333, 0.1053], ["Si", 0.1667, 1.0, 0.1053], ["Si", 0.3333, 0.3333, 0.1053], ["Si", 0.5, 0.6667, 0.1053], ["Si", 0.5, 0.1667, 0.1053], ["Si", 0.6667, 0.5, 0.1053], ["Si", 0.8333, 0.8333, 0.1053], ["Si", 0.6667, 1.0, 0.1053], ["Si", 0.8333, 0.3333, 0.1053], ["Si", 0.0, 0.6667, 0.1053], ["Si", 0.0, 0.1667, 0.1053], ["C", 0.1667, 0.6667, 0.1185], ["C", 0.3333, 0.0, 0.1185], ["C", 0.1667, 0.1667, 0.1185], ["C", 0.3333, 0.5, 0.1185], ["C", 0.5, 0.8333, 0.1185], ["C", 0.5, 0.3333, 0.1185], ["C", 0.6667, 0.6667, 0.1185], ["C", 0.8333, 0.0, 0.1185], ["C", 0.6667, 0.1667, 0.1185], ["C", 0.8333, 0.5, 0.1185], ["C", 0.0, 0.8333, 0.1185], ["C", 0.0, 0.3333, 0.1185], ["Si", 0.1667, 0.6667, 0.1579], ["Si", 0.3333, 0.0, 0.1579], ["Si", 0.1667, 0.1667, 0.1579], ["Si", 0.3333, 0.5, 0.1579], ["Si", 0.5, 0.8333, 0.1579], ["Si", 0.5, 0.3333, 0.1579], ["Si", 0.6667, 0.6667, 0.1579], ["Si", 0.8333, 0.0, 0.1579], ["Si", 0.6667, 0.1667, 0.1579], ["Si", 0.8333, 0.5, 0.1579], ["Si", 0.0, 0.8333, 0.1579], ["Si", 0.0, 0.3333, 0.1579], ["C", 1.0, 0.5, 0.171], ["C", 0.1667, 0.8333, 0.171], ["C", 0.0, 0.0, 0.171], ["C", 0.1667, 0.3333, 0.171], ["C", 0.3333, 0.6667, 0.171], ["C", 0.3333, 0.1667, 0.171], ["C", 0.5, 0.5, 0.171], ["C", 0.6667, 0.8333, 0.171], ["C", 0.5, 1.0, 0.171], ["C", 0.6667, 0.3333, 0.171], ["C", 0.8333, 0.6667, 0.171], ["C", 0.8333, 0.1667, 0.171], ["Si", 1.0, 0.5, 0.2106], ["Si", 0.1667, 0.8333, 0.2106], ["Si", 0.0, 0.0, 0.2106], ["Si", 0.1667, 0.3333, 0.2106], ["Si", 0.3333, 0.6667, 0.2106], ["Si", 0.3333, 0.1667, 0.2106], ["Si", 0.5, 0.5, 0.2106], ["Si", 0.6667, 0.8333, 0.2106], ["Si", 0.5, 1.0, 0.2106], ["Si", 0.6667, 0.3333, 0.2106], ["Si", 0.8333, 0.6667, 0.2106], ["Si", 0.8333, 0.1667, 0.2106], ["C", 0.1667, 0.6667, 0.2238], ["C", 0.3333, 0.0, 0.2238], ["C", 0.1667, 0.1667, 0.2238], ["C", 0.3333, 0.5, 0.2238], ["C", 0.5, 0.8333, 0.2238], ["C", 0.5, 0.3333, 0.2238], ["C", 0.6667, 0.6667, 0.2238], ["C", 0.8333, 0.0, 0.2238], ["C", 0.6667, 0.1667, 0.2238], ["C", 0.8333, 0.5, 0.2238], ["C", 0.0, 0.8333, 0.2238], ["C", 0.0, 0.3333, 0.2238], ["H", 0.1667, 0.6667, 0.2461], ["H", 0.3333, 0.0, 0.2461], ["H", 0.1667, 0.1667, 0.2461], ["H", 0.3333, 0.5, 0.2461], ["H", 0.5, 0.8333, 0.2461], ["H", 0.5, 0.3333, 0.2461], ["H", 0.6667, 0.6667, 0.2461], ["H", 0.8333, 0.0, 0.2461], ["H", 0.6667, 0.1667, 0.2461], ["H", 0.8333, 0.5, 0.2461], ["H", 0.0, 0.8333, 0.2461], ["H", 0.0, 0.3333, 0.2461], ["B", 0.2638, 0.491, 0.729], ["O", 0.1955, 0.7834, 0.6924], ["O", 0.3969, 0.9406, 0.7454], ["O", 0.7777, 0.0457, 0.719], ["O", 0.02, 0.5043, 0.9675], ["O", 0.0292, 0.6133, 0.7777], ["Sc", 0.5168, 0.1807, 0.8372], ["B", 0.0487, 0.4975, 0.6505], ["O", 0.7381, 0.3413, 0.8676], ["B", 0.0983, 0.5297, 0.8371], ["B", 0.0003, 0.0371, 0.6363], ["O", 0.1317, 0.4699, 0.7377], ["O", 0.4721, 0.0023, 0.7937], ["Sc", 0.759, 0.2564, 0.6834], ["O", 0.5759, 0.8744, 0.9207], ["O", 0.9116, 0.9267, 0.7124], ["O", 0.6424, 0.0349, 0.7597], ["B", 0.2679, 0.4369, 0.8516], ["B", 0.5681, 0.9176, 0.6699], ["O", 0.8586, 0.1512, 0.9669], ["B", 0.8875, 0.4344, 0.8682], ["O", 0.3901, 0.5233, 0.6412], ["B", 0.2935, 0.1512, 0.9402], ["B", 0.0234, 0.586, 0.9068], ["B", 0.8845, 0.0209, 0.7277], ["Sc", 0.1722, 0.8355, 0.925], ["O", 0.3151, 0.0562, 0.9247], ["Sc", 0.8261, 0.6115, 0.6491], ["O", 0.7022, 0.4098, 0.6712], ["O", 0.9546, 0.4874, 0.8439], ["O", 0.0199, 0.0162, 0.6083], ["B", 0.4987, 0.9894, 0.765], ["O", 0.942, 0.356, 0.7034], ["O", 0.344, 0.182, 0.9668], ["O", 0.1351, 0.6116, 0.9262], ["B", 0.5158, 0.5421, 0.6301], ["O", 0.3158, 0.6361, 0.6067], ["B", 0.8964, 0.0573, 0.955], ["O", 0.4465, 0.9546, 0.608], ["O", 0.3048, 0.4076, 0.8269], ["O", 0.6789, 0.7243, 0.7015], ["O", 0.8551, 0.9733, 0.6452], ["O", 0.691, 0.841, 0.6068], ["O", 0.5057, 0.0106, 0.9645], ["O", 0.517, 0.4951, 0.604], ["O", 0.0448, 0.6229, 0.6569], ["O", 0.9046, 0.7635, 0.6806], ["B", 0.1152, 0.1876, 0.7447], ["B", 0.4083, 0.3787, 0.8156], ["B", 0.3366, 0.9475, 0.806], ["O", 0.2017, 0.2487, 0.7679], ["Sc", 0.4921, 0.6286, 0.6821], ["O", 0.4733, 0.2695, 0.648], ["B", 0.1339, 0.6936, 0.7959], ["O", 0.476, 0.3964, 0.6872], ["B", 0.012, 0.4553, 0.7235], ["O", 0.9151, 0.3612, 0.6474], ["O", 0.2836, 0.4631, 0.9251], ["O", 0.355, 0.4882, 0.75], ["O", 0.8005, 0.6518, 0.9663], ["O", 0.1652, 0.2139, 0.7184], ["O", 0.1616, 0.4733, 0.854], ["O", 0.9728, 0.464, 0.6049], ["O", 0.653, 0.8272, 0.9651], ["B", 0.4396, 0.7811, 0.9088], ["O", 0.6326, 0.1534, 0.7182], ["O", 0.1538, 0.8268, 0.9656], ["B", 0.8181, 0.7985, 0.697], ["O", 0.4296, 0.3966, 0.7879], ["O", 0.847, 0.6595, 0.6089], ["O", 0.8453, 0.2001, 0.6074], ["O", 0.1848, 0.8358, 0.6061], ["B", 0.3266, 0.38, 0.7678], ["O", 0.4136, 0.6595, 0.896], ["B", 0.3105, 0.8723, 0.6201], ["O", 0.673, 0.4856, 0.9304], ["B", 0.6809, 0.3678, 0.9382], ["O", 0.1914, 0.3713, 0.6075], ["O", 0.0076, 0.7007, 0.902], ["O", 0.3663, 0.176, 0.6056], ["Sc", 0.5022, 0.0432, 0.9246], ["O", 0.2322, 0.2223, 0.928], ["O", 0.9598, 0.546, 0.7309], ["B", 0.4927, 0.2536, 0.6202], ["O", 0.3384, 0.0158, 0.8302], ["O", 0.8199, 0.9873, 0.9313], ["O", 0.6289, 0.3122, 0.6078], ["O", 0.1692, 0.626, 0.8172], ["O", 0.6795, 0.3305, 0.9653], ["O", 0.1731, 0.504, 0.6467], ["B", 0.6874, 0.0822, 0.7329], ["O", 0.9704, 0.0914, 0.75], ["B", 0.9074, 0.3343, 0.6188], ["B", 0.6528, 0.2532, 0.8886], ["Sc", 0.2635, 0.2206, 0.6833], ["O", 0.5376, 0.1281, 0.8812], ["O", 0.1728, 0.3326, 0.9656], ["O", 0.0457, 0.7897, 0.744], ["Sc", 0.4184, 0.9757, 0.7042], ["O", 0.3257, 0.427, 0.8771], ["O", 0.5365, 0.5147, 0.9661], ["O", 0.4855, 0.3366, 0.8321], ["B", 0.1823, 0.7474, 0.6655], ["O", 0.6044, 0.8428, 0.6509], ["O", 0.2858, 0.0583, 0.6978], ["O", 0.2847, 0.6478, 0.9656], ["O", 0.357, 0.8454, 0.9087], ["O", 0.1071, 0.1071, 0.6546], ["O", 0.215, 0.8392, 0.7948], ["B", 0.2643, 0.5061, 0.6244], ["O", 0.295, 0.8324, 0.6477], ["O", 0.6753, 0.2708, 0.918], ["O", 0.63, 0.5963, 0.6478], ["O", 0.4821, 0.8313, 0.691], ["O", 0.9874, 0.016, 0.9666], ["O", 0.9524, 0.4558, 0.8939], ["B", 0.3379, 0.5118, 0.899], ["B", 0.0139, 0.6552, 0.7505], ["B", 0.1481, 0.5854, 0.9538], ["O", 0.6048, 0.0589, 0.6676], ["B", 0.2307, 0.3389, 0.9398], ["O", 0.3122, 0.5244, 0.7028], ["B", 0.7223, 0.8908, 0.6335], ["B", 0.6818, 0.8909, 0.9393], ["Sc", 0.0898, 0.8838, 0.7078], ["B", 0.6697, 0.5574, 0.9546], ["B", 0.5566, 0.3681, 0.6695]]}, "definitions": "The barrier for holes is the channel's valence edge less the insulator's, and that for electrons is the insulator's conduction edge less the channel's. By our own rule, the glass's valence edge passes over one filled level for every 20 anions, which in oxides usually puts it 0.2 to 0.7 eV under the highest, and with nitrogen can put it further. Its conduction edge passes over up to as many empty levels that are spread over fewer than ten atoms.", "run_times": ["r²SCAN and HSE06 on the channel's crystal (8 atoms): 8 s on 16 vCPUs (Intel Xeon).", "melt, quench and vibrations of the glass with PET-MAD, 6 runs (125 atoms): 2,431 to 2,560 s each on 4 vCPUs (AMD EPYC).", "r²SCAN relaxation of the glass in the DFT code, 6 runs (125 atoms): 290 to 943 s each on 16 vCPUs (AMD EPYC).", "levels of the glass in the DFT code, once with HSE06 and twice with dielectric-dependent PBE0, 6 runs (125 atoms): 259 to 428 s each on 16 vCPUs (AMD EPYC, Intel Xeon).", "melt and quench of the insulator on the channel with PET-MAD, 10 runs (295 atoms): 760 to 7,579 s each on 16 vCPUs (AMD EPYC, Intel Xeon).", "r²SCAN relaxation of the stack in the DFT code, 10 runs (391 atoms): 190 to 588 s each on 16 vCPUs (AMD EPYC, Intel Xeon)."]}